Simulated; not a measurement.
{"formula": "TiRuO4", "space_group": "Cmmm", "property": "band gap", "method": {"name": "HSE06, without phonons or spin–orbit coupling", "program": "dft", "known_error": "In our one test on a magnet of a 4d or 5d metal HSE06's gap was about 2 eV wider than the measured one, and in 44 magnetic insulators of 3d metals it missed by 0.7 eV on average."}, "notes": ["Whether the gap is direct is judged in the zone of the magnetic cell, which is twice as large as the crystal's primitive cell and folds its bands.", "The remaining notes are on the crystal's structure and ground state.", "Without a U, r²SCAN can turn an insulating oxide or halide with moments into a metal.", "r²SCAN can give a metal moments that are too large, or that the real one lacks, and can choose the wrong order."], "caution": "Some of these results are doubtful; see the notes after them.", "values": {"band_gap_eV": 1.43, "gap_type": "indirect", "least_direct_gap_eV": 1.8}, "structure": {"cell": {"a": 6.427, "b": 6.457, "c": 3.051}, "sites": [["Ti", "2a", 0, 0, 0], ["Ru", "2c", 0.5, 0, 0.5], ["O", "4h", 0.1941, 0, 0.5], ["O", "4i", 0, 0.3041, 0]], "relaxed_in": "r²SCAN", "starting_structure": "a calculated one from the Alexandria database"}, "ground_state": {"method": "r²SCAN", "program": "dft", "energy_above_hull_meV_per_atom": 62, "band_gap_eV": 0.0, "magnetic_order": "antiferromagnetic"}, "notes_on_the_results": {"notes": ["HSE06 can hold up moments and open a false gap in a compound of a 4d or 5d metal that is really a metal, as many ruthenates and molybdates are.", "The structure was relaxed as a metal's, since r²SCAN leaves it no gap.", "The remaining notes are on the crystal's structure and ground state.", "Against the structure on which the magnetic orders were first compared, the lowest one's relaxation strains the crystal by up to 3.0%.", "The ground state leaves out spin–orbit coupling, which is strong on Ru, and can change or remove the moments, and with them the order and any gap."]}, "run_times": {"this_property": ["HSE06 single point with band energies (12 atoms, 108 k-points, bands at 9 k-points, spin-polarised): 30 s on 16 vCPUs (AMD EPYC)."]}}